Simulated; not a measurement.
{"formula": "Mg6AlBi", "space_group": "Amm2", "property": "plasma frequency and Fermi velocity", "method": {"name": "r²SCAN", "program": "The DFT code and BoltzTraP2 26.3.1", "known_error": "In our tests on 28 metals, its plasma frequencies missed the measured ones by 13% in the median and were mostly too high, most of all in the magnets Fe and FeSn, at 1.7 and 2.6 times the measured."}, "notes": ["BoltzTraP2 interpolated the bands from 483 irreducible k-points. The sums over the Fermi surface are at 300 K, without spin–orbit coupling. The plasma frequency is Drude's, unscreened. All electrons are taken to have one mean free path λ, which isn't calculated. Correlations that make electrons heavier are left out."], "values": {"plasma_frequency_eV": 5.51, "rms_fermi_velocity_1e5_m_per_s": 8.53, "resistivity_times_mean_free_path_1e-16_ohm_m2": 14.6, "lowest_plasma_frequency_eV": 5.21, "highest_plasma_frequency_eV": 5.7, "resistivity_times_mean_free_path_along_best_axis_1e-16_ohm_m2": 13.8, "resistivity_times_mean_free_path_along_worst_axis_1e-16_ohm_m2": 16.3}, "structure": {"cell": {"a": 5.245, "b": 6.252, "c": 11.042}, "sites": [["Mg", "2a", 0, 0, 0], ["Mg", "2b", 0.5, 0, 0.1666], ["Mg", "4d", 0, 0.2457, 0.2477], ["Mg", "4e", 0.5, 0.2458, 0.4221], ["Al", "2a", 0, 0, 0.4826], ["Bi", "2b", 0.5, 0, 0.6724]], "relaxed_in": "r²SCAN", "starting_structure": "a calculated one from the Alexandria database"}, "ground_state": {"method": "r²SCAN", "program": "dft", "energy_above_hull_meV_per_atom": 118, "magnetic_order": "none"}, "notes_on_the_results": {"notes": ["The plasma frequency is 5.70 eV along c, 5.62 along a and 5.21 along b, with a root mean square of 5.51. On their own k-mesh, these sums have 0.36 states per eV and atom at the Fermi level.", "The resistivity times λ is 13.8 × 10⁻¹⁶ Ω m² along c, 13.9 along a and 16.3 along b, with a harmonic mean of 14.6."]}, "run_times": {"this_property": ["r²SCAN single point with band energies (8 atoms, 240 k-points, bands at 80 k-points): 23 s on 4 vCPUs (Intel Xeon).", "r²SCAN single point with band energies, 4 runs (8 atoms, 240 k-points): from 14 s (bands at 195 k-points) to 31 s (bands at 320 k-points) on 16 vCPUs (Intel Xeon), summing to 84 s.", "BoltzTraP2, band interpolation and Boltzmann transport, 3 runs (8 atoms, 6 bands): from 9 s (80 irreducible k-points) to 11 s (483 irreducible k-points) on 4 vCPUs (AMD EPYC), summing to 30 s.", "Together these used 26 vCPU-minutes."]}}